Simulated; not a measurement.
{"material": "Al₀.₉₃₇₅Ga₀.₀₆₂₅P₀.₈₁₂₅Sb₀.₁₈₇₅/Hg₀.₁₂₅Zn₀.₈₇₅S₀.₈₇₅Te₀.₁₂₅ on GaAs(110)", "family": "junctions between semiconductors of different families", "design": {"substrate": "GaAs", "face": "110", "first": "Al0.9375Ga0.0625P0.8125Sb0.1875", "second": "Hg0.125Zn0.875S0.875Te0.125"}, "junction": "Al₀.₉₃₇₅Ga₀.₀₆₂₅P₀.₈₁₂₅Sb₀.₁₈₇₅/Hg₀.₁₂₅Zn₀.₈₇₅S₀.₈₇₅Te₀.₁₂₅ on GaAs(110)", "substrate": "GaAs", "face": "110", "method": "VASP. Each layer is strained to the substrate's lattice and relaxed in r²SCAN+rVV10. Its band edges are HSE06's, plus the shift that spin–orbit coupling gives the valence edge in r²SCAN. A superlattice of the two, relaxed in r²SCAN, lines them up. An alloy's conduction edge is the centre of its lowest unfolded valley. Its valence edge comes from the centre of its cell's three top levels, split again by the standard three-band formula, with its parents' calculated splitting under this strain and the cell's own strength of spin–orbit coupling.", "check_against_measurements": {"summary": "Against 14 measured junctions between families, the barrier for holes missed by 0.38 eV on average and by up to 0.75. Ten have germanium or its tin alloy as one side, six of them from one laboratory, and all ten steps came out too large in size. Only two join a III–V to a II–VI, and both came out about 0.2 eV too small. The other two, with silicon and copper chloride, came out 0.6 eV too small, and silicon-rich layers were left out of these rules after that was seen. Ten were measured on (001), where the offset depends on the interface's make-up, and all were calculated on (110). Barriers for electrons missed by 0.34 on average, their changes were no better than predicting none, and the gaps weren't scored.", "properties": {"barrier for holes": {"bar": "missed, with values 0.38 eV off on average against a bar of 0.34, though its error in a change is 0.17 where predicting no change has 0.49", "least_change_taken_as_resolved": "0.65 eV"}}, "failed": {"barrier for electrons": "an error in a change of 0.34 eV, against a bar of 0.17 and 0.33 for predicting no change"}}, "limits": "The atoms are at rest and the interfaces abrupt. Each layer is taken as coherent and uniform, whether or not it could be grown so. This method's gaps are mostly too small, by up to about 0.3 eV in cubic III–V compounds, 0.5 in cubic II–VI ones and 0.9 in ZnO, so it can close a narrow gap that is really open. Real interfaces between families mix and dope each other, which is left out. Against the centre of the top levels in cells of 256 atoms, in r²SCAN without spin–orbit coupling, an alloy's valence edge was mostly within 0.04 eV, but up to 0.12 too low in alloys of very unlike anions, whose highest, partly localised level lay up to 0.18 above it. The small cell also mixes the valleys, so the conduction edge can lie 0.3 eV above the cell's lowest level, and is then uncertain by about 0.1.", "definition": "A barrier is the step in energy that a carrier meets in passing from the first layer into the second, as the mean of the superlattice's two interfaces. For electrons it is the second layer's conduction edge less the first's, and for holes the first layer's valence edge less the second's.", "barriers_eV": {"HSE06": {"electrons": -0.228, "holes": 0.567}, "HSE06 with spin–orbit coupling": {"electrons": -0.228, "holes": 0.574}}, "alignment_as_calculated": "of type II, with electrons in the second layer and holes in the first, whose edges lie 1.42 eV apart, though its smaller barrier is near enough to zero for the method's error to change the type", "first_layer": {"material": "Al0.9375Ga0.0625P0.8125Sb0.1875", "cell": "one special quasirandom structure of 32 atoms", "unstrained_a_by_Vegards_law_A": 5.593, "mean_strain_in_plane_percent": 1.04, "strain_along_growth_axis_percent": -0.7, "mean_tensile_stress_in_plane_GPa": 2.0, "mean_bond_lengths_A": {"Al–P": 2.399, "Al–Sb": 2.599, "Ga–P": 2.389, "Ga–Sb": 2.588}, "band_gap_eV": {"HSE06": 1.714, "HSE06 with spin–orbit coupling": 1.648}, "HSE06_valleys_above_conduction_edge_eV": {"X": [0.0, 0.06, 0.06], "Δ": [0.16, 0.18, 0.18], "L": [0.94, 0.92, 1.07, 1.08], "Γ": [1.28]}, "splitting_of_top_two_valence_bands_from_its_parents_under_this_strain_eV": 0.09, "small_cells_own_highest_level_above_the_valence_edge_eV": 0.084, "structure_before_relaxing": {"cell_A": [[7.992, 0.0, 0.0], [0.0, 11.302, 0.0], [0.0, 0.0, 7.861]], "symbols": ["Al", "P", "Al", "P", "Al", "Sb", "Al", "P", "Al", "P", "Al", "P", "Al", "Sb", "Al", "P", "Al", "P", "Al", "P", "Al", "P", "Al", "Sb", "Al", "P", "Al", "P", "Ga", "P", "Al", "P"], "positions_A": [[0.0, 0.0, 0.983], [0.0, 1.413, 2.948], [1.998, 2.826, 2.948], [1.998, 4.238, 0.983], [0.0, 0.0, 4.913], [0.0, 1.413, 6.878], [1.998, 2.826, 6.878], [1.998, 4.238, 4.913], [0.0, 5.651, 0.983], [0.0, 7.064, 2.948], [1.998, 8.476, 2.948], [1.998, 9.889, 0.983], [0.0, 5.651, 4.913], [0.0, 7.064, 6.878], [1.998, 8.476, 6.878], [1.998, 9.889, 4.913], [3.996, 0.0, 0.983], [3.996, 1.413, 2.948], [5.994, 2.826, 2.948], [5.994, 4.238, 0.983], [3.996, 0.0, 4.913], [3.996, 1.413, 6.878], [5.994, 2.826, 6.878], [5.994, 4.238, 4.913], [3.996, 5.651, 0.983], [3.996, 7.064, 2.948], [5.994, 8.476, 2.948], [5.994, 9.889, 0.983], [3.996, 5.651, 4.913], [3.996, 7.064, 6.878], [5.994, 8.476, 6.878], [5.994, 9.889, 4.913]]}, "structure_after_relaxing": {"cell_A": [[7.992, 0.0, 0.0], [0.0, 11.302, 0.0], [0.0, 0.0, 7.854]], "symbols": ["Al", "P", "Al", "P", "Al", "Sb", "Al", "P", "Al", "P", "Al", "P", "Al", "Sb", "Al", "P", "Al", "P", "Al", "P", "Al", "P", "Al", "Sb", "Al", "P", "Al", "P", "Ga", "P", "Al", "P"], "positions_A": [[0.017, -0.152, 1.103], [0.028, 1.374, 2.919], [2.034, 2.787, 2.936], [2.043, 4.246, 1.03], [-0.004, -0.123, 4.772], [0.018, 1.396, 6.882], [2.132, 2.937, 6.876], [2.07, 4.245, 4.86], [0.001, 5.53, 1.112], [0.023, 7.109, 2.907], [2.026, 8.471, 2.924], [2.044, 9.894, 1.027], [0.165, 5.652, 4.76], [0.012, 7.106, 6.894], [2.126, 8.613, 6.887], [2.041, 9.898, 4.86], [3.971, -0.01, 1.012], [3.973, 1.38, 2.925], [5.973, 2.662, 2.827], [5.939, 4.247, 1.056], [3.992, 0.019, 4.879], [3.955, 1.375, 6.897], [5.835, 2.813, 7.037], [5.968, 4.245, 4.883], [3.983, 5.681, 1.015], [3.974, 7.113, 2.92], [5.963, 8.445, 2.943], [5.944, 9.892, 1.024], [3.894, 5.792, 4.882], [3.967, 7.11, 6.897], [5.851, 8.583, 6.867], [5.943, 9.895, 4.858]]}}, "second_layer": {"material": "Hg0.125Zn0.875S0.875Te0.125", "cell": "one special quasirandom structure of 32 atoms", "unstrained_a_by_Vegards_law_A": 5.527, "mean_strain_in_plane_percent": 2.24, "strain_along_growth_axis_percent": -1.89, "mean_tensile_stress_in_plane_GPa": 2.8, "mean_bond_lengths_A": {"Hg–S": 2.557, "Hg–Te": 2.728, "Zn–S": 2.369, "Zn–Te": 2.586}, "band_gap_eV": {"HSE06": 2.053, "HSE06 with spin–orbit coupling": 1.994}, "HSE06_valleys_above_conduction_edge_eV": {"Γ": [0.0], "L": [1.24, 1.19, 1.55, 1.53], "X": [1.66, 1.62, 1.58], "Δ": [1.76, 1.73, 1.71]}, "splitting_of_top_two_valence_bands_from_its_parents_under_this_strain_eV": 0.159, "small_cells_own_highest_level_above_the_valence_edge_eV": 0.12, "structure_before_relaxing": {"cell_A": [[7.992, 0.0, 0.0], [0.0, 11.302, 0.0], [0.0, 0.0, 7.713]], "symbols": ["Hg", "S", "Zn", "S", "Zn", "S", "Zn", "S", "Zn", "S", "Hg", "S", "Zn", "S", "Zn", "Te", "Zn", "S", "Zn", "S", "Zn", "S", "Zn", "S", "Zn", "S", "Zn", "S", "Zn", "Te", "Zn", "S"], "positions_A": [[0.0, 0.0, 0.964], [0.0, 1.413, 2.892], [1.998, 2.826, 2.892], [1.998, 4.238, 0.964], [0.0, 0.0, 4.821], [0.0, 1.413, 6.749], [1.998, 2.826, 6.749], [1.998, 4.238, 4.821], [0.0, 5.651, 0.964], [0.0, 7.064, 2.892], [1.998, 8.476, 2.892], [1.998, 9.889, 0.964], [0.0, 5.651, 4.821], [0.0, 7.064, 6.749], [1.998, 8.476, 6.749], [1.998, 9.889, 4.821], [3.996, 0.0, 0.964], [3.996, 1.413, 2.892], [5.994, 2.826, 2.892], [5.994, 4.238, 0.964], [3.996, 0.0, 4.821], [3.996, 1.413, 6.749], [5.994, 2.826, 6.749], [5.994, 4.238, 4.821], [3.996, 5.651, 0.964], [3.996, 7.064, 2.892], [5.994, 8.476, 2.892], [5.994, 9.889, 0.964], [3.996, 5.651, 4.821], [3.996, 7.064, 6.749], [5.994, 8.476, 6.749], [5.994, 9.889, 4.821]]}, "structure_after_relaxing": {"cell_A": [[7.992, 0.0, 0.0], [0.0, 11.302, 0.0], [0.0, 0.0, 7.669]], "symbols": ["Hg", "S", "Zn", "S", "Zn", "S", "Zn", "S", "Zn", "S", "Hg", "S", "Zn", "S", "Zn", "Te", "Zn", "S", "Zn", "S", "Zn", "S", "Zn", "S", "Zn", "S", "Zn", "S", "Zn", "Te", "Zn", "S"], "positions_A": [[0.022, -0.005, 0.972], [-0.037, 1.617, 2.939], [1.995, 2.823, 2.885], [1.973, 4.21, 0.968], [-0.198, 0.215, 4.77], [-0.028, 1.613, 6.633], [2.016, 2.844, 6.687], [1.98, 4.239, 4.77], [-0.036, 5.565, 0.942], [-0.16, 6.918, 2.864], [2.045, 8.21, 2.884], [2.136, 9.931, 0.924], [-0.029, 5.595, 4.812], [-0.038, 7.038, 6.735], [1.846, 8.435, 6.844], [1.952, 10.084, 4.864], [4.026, 0.042, 0.938], [4.019, 1.496, 2.841], [5.977, 2.855, 2.862], [6.018, 4.193, 0.954], [4.161, 0.159, 4.791], [4.032, 1.509, 6.729], [5.979, 2.858, 6.715], [6.011, 4.202, 4.79], [4.023, 5.425, 1.034], [4.18, 6.864, 2.859], [5.982, 8.431, 2.88], [5.896, 9.852, 0.988], [4.019, 5.436, 4.687], [4.011, 7.036, 6.698], [6.117, 8.576, 6.689], [6.012, 9.964, 4.756]]}}, "superlattice_before_relaxing": {"cell_A": [[7.992, 0.0, 0.0], [0.0, 11.302, 0.0], [0.0, 0.0, 31.047]], "symbols": ["Al", "P", "Al", "P", "Al", "Sb", "Al", "P", "Al", "P", "Al", "P", "Al", "Sb", "Al", "P", "Al", "P", "Al", "P", "Al", "P", "Al", "Sb", "Al", "P", "Al", "P", "Ga", "P", "Al", "P", "Al", "P", "Al", "P", "Al", "Sb", "Al", "P", "Al", "P", "Al", "P", "Al", "Sb", "Al", "P", "Al", "P", "Al", "P", "Al", "P", "Al", "Sb", "Al", "P", "Al", "P", "Ga", "P", "Al", "P", "Hg", "S", "Zn", "S", "Zn", "S", "Zn", "S", "Zn", "S", "Hg", "S", "Zn", "S", "Zn", "Te", "Zn", "S", "Zn", "S", "Zn", "S", "Zn", "S", "Zn", "S", "Zn", "S", "Zn", "Te", "Zn", "S", "Hg", "S", "Zn", "S", "Zn", "S", "Zn", "S", "Zn", "S", "Hg", "S", "Zn", "S", "Zn", "Te", "Zn", "S", "Zn", "S", "Zn", "S", "Zn", "S", "Zn", "S", "Zn", "S", "Zn", "Te", "Zn", "S"], "positions_A": [[0.017, 11.15, 1.103], [0.028, 1.374, 2.919], [2.034, 2.787, 2.936], [2.043, 4.246, 1.03], [7.987, 11.179, 4.772], [0.018, 1.396, 6.882], [2.132, 2.937, 6.876], [2.07, 4.245, 4.86], [0.001, 5.53, 1.112], [0.023, 7.109, 2.907], [2.026, 8.471, 2.924], [2.044, 9.894, 1.027], [0.165, 5.652, 4.76], [0.012, 7.106, 6.894], [2.126, 8.613, 6.887], [2.041, 9.898, 4.86], [3.971, 11.292, 1.012], [3.973, 1.38, 2.925], [5.973, 2.662, 2.827], [5.939, 4.247, 1.056], [3.992, 0.019, 4.879], [3.955, 1.375, 6.897], [5.835, 2.813, 7.037], [5.968, 4.245, 4.883], [3.983, 5.681, 1.015], [3.974, 7.113, 2.92], [5.963, 8.445, 2.943], [5.944, 9.892, 1.024], [3.894, 5.792, 4.882], [3.967, 7.11, 6.897], [5.851, 8.583, 6.867], [5.943, 9.895, 4.858], [0.017, 11.15, 8.957], [0.028, 1.374, 10.773], [2.034, 2.787, 10.791], [2.043, 4.246, 8.884], [7.987, 11.179, 12.626], [0.018, 1.396, 14.737], [2.132, 2.937, 14.73], [2.07, 4.245, 12.714], [0.001, 5.53, 8.966], [0.023, 7.109, 10.761], [2.026, 8.471, 10.778], [2.044, 9.894, 8.882], [0.165, 5.652, 12.615], [0.012, 7.106, 14.748], [2.126, 8.613, 14.741], [2.041, 9.898, 12.714], [3.971, 11.292, 8.866], [3.973, 1.38, 10.779], [5.973, 2.662, 10.681], [5.939, 4.247, 8.91], [3.992, 0.019, 12.733], [3.955, 1.375, 14.751], [5.835, 2.813, 14.891], [5.968, 4.245, 12.738], [3.983, 5.681, 8.87], [3.974, 7.113, 10.774], [5.963, 8.445, 10.797], [5.944, 9.892, 8.878], [3.894, 5.792, 12.737], [3.967, 7.11, 14.751], [5.851, 8.583, 14.721], [5.943, 9.895, 12.713], [0.022, 11.297, 16.68], [7.954, 1.617, 18.648], [1.995, 2.823, 18.593], [1.973, 4.21, 16.677], [7.793, 0.215, 20.478], [7.963, 1.613, 22.341], [2.016, 2.844, 22.395], [1.98, 4.239, 20.478], [7.956, 5.565, 16.651], [7.832, 6.918, 18.573], [2.045, 8.21, 18.593], [2.136, 9.931, 16.633], [7.962, 5.595, 20.521], [7.954, 7.038, 22.443], [1.846, 8.435, 22.552], [1.952, 10.084, 20.573], [4.026, 0.042, 16.647], [4.019, 1.496, 18.55], [5.977, 2.855, 18.57], [6.018, 4.193, 16.663], [4.161, 0.159, 20.5], [4.032, 1.509, 22.438], [5.979, 2.858, 22.424], [6.011, 4.202, 20.499], [4.023, 5.425, 16.743], [4.18, 6.864, 18.568], [5.982, 8.431, 18.589], [5.896, 9.852, 16.696], [4.019, 5.436, 20.395], [4.011, 7.036, 22.407], [6.117, 8.576, 22.398], [6.012, 9.964, 20.464], [0.022, 11.297, 24.349], [7.954, 1.617, 26.317], [1.995, 2.823, 26.262], [1.973, 4.21, 24.346], [7.793, 0.215, 28.147], [7.963, 1.613, 30.01], [2.016, 2.844, 30.064], [1.98, 4.239, 28.147], [7.956, 5.565, 24.32], [7.832, 6.918, 26.242], [2.045, 8.21, 26.262], [2.136, 9.931, 24.302], [7.962, 5.595, 28.19], [7.954, 7.038, 30.112], [1.846, 8.435, 30.221], [1.952, 10.084, 28.242], [4.026, 0.042, 24.316], [4.019, 1.496, 26.219], [5.977, 2.855, 26.239], [6.018, 4.193, 24.332], [4.161, 0.159, 28.169], [4.032, 1.509, 30.107], [5.979, 2.858, 30.092], [6.011, 4.202, 28.168], [4.023, 5.425, 24.412], [4.18, 6.864, 26.237], [5.982, 8.431, 26.258], [5.896, 9.852, 24.365], [4.019, 5.436, 28.064], [4.011, 7.036, 30.076], [6.117, 8.576, 30.067], [6.012, 9.964, 28.133]]}, "superlattice_after_relaxing": {"cell_A": [[7.992, 0.0, 0.0], [0.0, 11.302, 0.0], [0.0, 0.0, 31.047]], "symbols": ["Al", "P", "Al", "P", "Al", "Sb", "Al", "P", "Al", "P", "Al", "P", "Al", "Sb", "Al", "P", "Al", "P", "Al", "P", "Al", "P", "Al", "Sb", "Al", "P", "Al", "P", "Ga", "P", "Al", "P", "Al", "P", "Al", "P", "Al", "Sb", "Al", "P", "Al", "P", "Al", "P", "Al", "Sb", "Al", "P", "Al", "P", "Al", "P", "Al", "P", "Al", "Sb", "Al", "P", "Al", "P", "Ga", "P", "Al", "P", "Hg", "S", "Zn", "S", "Zn", "S", "Zn", "S", "Zn", "S", "Hg", "S", "Zn", "S", "Zn", "Te", "Zn", "S", "Zn", "S", "Zn", "S", "Zn", "S", "Zn", "S", "Zn", "S", "Zn", "Te", "Zn", "S", "Hg", "S", "Zn", "S", "Zn", "S", "Zn", "S", "Zn", "S", "Hg", "S", "Zn", "S", "Zn", "Te", "Zn", "S", "Zn", "S", "Zn", "S", "Zn", "S", "Zn", "S", "Zn", "S", "Zn", "Te", "Zn", "S"], "positions_A": [[0.002, 11.356, 1.005], [0.028, 1.464, 2.89], [2.008, 2.87, 2.946], [1.967, 4.28, 1.04], [7.989, 11.244, 4.727], [0.018, 1.486, 6.822], [2.134, 3.025, 6.861], [2.075, 4.34, 4.854], [-0.012, 5.665, 1.015], [0.026, 7.212, 2.832], [2.01, 8.594, 2.93], [1.967, 10.012, 1.046], [0.162, 5.731, 4.692], [0.015, 7.181, 6.843], [2.128, 8.694, 6.881], [2.05, 9.985, 4.872], [3.986, 11.303, 0.977], [3.968, 1.455, 2.863], [5.99, 2.736, 2.807], [6.013, 4.281, 1.023], [3.996, 0.113, 4.843], [3.961, 1.469, 6.865], [5.84, 2.907, 7.012], [5.955, 4.337, 4.854], [3.996, 5.542, 1.206], [3.967, 7.207, 2.916], [5.978, 8.551, 2.914], [6.017, 10.004, 1.001], [3.892, 5.904, 4.885], [3.973, 7.201, 6.892], [5.857, 8.668, 6.852], [5.939, 9.977, 4.844], [0.021, 11.243, 8.899], [0.034, 1.455, 10.715], [2.038, 2.869, 10.771], [2.048, 4.33, 8.869], [7.996, 11.249, 12.555], [0.022, 1.572, 14.57], [2.182, 3.005, 14.684], [2.079, 4.341, 12.69], [0.007, 5.618, 8.936], [0.031, 7.194, 10.739], [2.029, 8.559, 10.738], [2.047, 9.99, 8.855], [0.18, 5.768, 12.624], [0.041, 7.165, 14.807], [2.162, 8.651, 14.65], [2.049, 9.982, 12.669], [3.979, 11.383, 8.833], [3.984, 1.466, 10.751], [5.986, 2.749, 10.67], [5.949, 4.33, 8.894], [4.002, 0.103, 12.702], [3.963, 1.436, 14.718], [5.806, 2.865, 14.84], [5.982, 4.351, 12.723], [3.993, 5.76, 8.839], [3.982, 7.212, 10.713], [5.975, 8.536, 10.778], [5.952, 9.982, 8.858], [3.901, 5.876, 12.647], [3.974, 7.153, 14.641], [5.851, 8.583, 14.68], [5.954, 9.971, 12.715], [0.008, 11.18, 16.597], [7.959, 1.522, 18.658], [2.017, 2.715, 18.599], [2.075, 4.195, 16.678], [7.801, 0.14, 20.497], [7.962, 1.512, 22.384], [2.013, 2.755, 22.411], [1.982, 4.141, 20.486], [7.965, 5.458, 16.708], [7.809, 6.79, 18.661], [1.997, 8.093, 18.532], [2.229, 9.828, 16.591], [7.962, 5.49, 20.598], [7.958, 6.948, 22.494], [1.85, 8.353, 22.552], [1.943, 9.969, 20.537], [4.018, 0.059, 16.639], [4.028, 1.405, 18.603], [5.974, 2.763, 18.609], [5.917, 4.172, 16.712], [4.152, 0.047, 20.535], [4.024, 1.403, 22.471], [5.97, 2.757, 22.451], [6.004, 4.109, 20.535], [4.018, 5.688, 16.485], [4.164, 6.783, 18.536], [5.962, 8.317, 18.61], [5.812, 9.734, 16.71], [4.015, 5.35, 20.371], [4.008, 6.931, 22.413], [6.112, 8.479, 22.407], [6.018, 9.87, 20.473], [0.019, 11.211, 24.405], [7.951, 1.518, 26.395], [1.99, 2.727, 26.301], [1.971, 4.111, 24.378], [7.793, 0.103, 28.215], [7.945, 1.439, 30.176], [1.984, 2.844, 30.213], [1.975, 4.125, 28.2], [7.956, 5.474, 24.358], [7.833, 6.82, 26.284], [2.046, 8.122, 26.289], [2.131, 9.832, 24.319], [7.961, 5.474, 28.207], [7.945, 6.963, 30.119], [1.806, 8.444, 30.388], [1.949, 9.971, 28.29], [4.025, -0.06, 24.349], [4.013, 1.396, 26.257], [5.971, 2.759, 26.271], [6.018, 4.095, 24.364], [4.149, 0.056, 28.198], [4.016, 1.421, 30.156], [5.974, 2.864, 30.22], [6.007, 4.087, 28.208], [4.022, 5.335, 24.446], [4.176, 6.757, 26.289], [5.981, 8.333, 26.284], [5.896, 9.749, 24.385], [4.016, 5.342, 28.141], [4.003, 7.032, 30.112], [6.125, 8.616, 30.166], [6.003, 9.873, 28.137]]}, "run_times": ["r²SCAN+rVV10 relaxation of a strained layer in VASP, 2 runs (32 atoms): 1,459 to 2,791 s each on 16 vCPUs (AMD EPYC, Intel Xeon).", "r²SCAN and HSE06 levels of a strained layer in VASP, 2 runs (32 atoms): 770 to 1,965 s each on 16 vCPUs (AMD EPYC, Intel Xeon).", "r²SCAN levels of a strained layer, without and with spin–orbit coupling, in VASP, 2 runs (32 atoms): 372 to 456 s each on 16 vCPUs (AMD EPYC).", "r²SCAN relaxation of the superlattice in VASP (128 atoms): 3,007 s on 60 vCPUs (Intel Xeon)."]}